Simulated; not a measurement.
{"formula": "ZnVO3F", "space_group": "P2_1/m", "property": "spin–orbit splittings at the band edges", "method": {"name": "r²SCAN with spin–orbit coupling", "program": "dft", "known_error": "In our tests on 11 semiconductors with no atom heavier than tellurium, r²SCAN's split-off energies were typically 5% under the measured ones (in Carrier and Wei, arXiv:cond-mat/0403409), while its gaps are usually too narrow, and its spin splittings have had only one test against measurement (Sakano et al., arXiv:1205.3005)."}, "notes": ["The bands, and so the gap, were made self-consistent with spin–orbit coupling, with no atom moved.", "The crystal has an inversion, which with time reversal keeps every level twofold, so no band's spins are split.", "Coordinates of k are in the reciprocal axes of the conventional cell.", "The remaining notes are on the crystal's structure and ground state.", "In our tests on thirteen oxides of pentavalent V, the gap in r²SCAN was from 13% narrower than the measured one to 30% wider, and more often wider."], "values": {"r²SCAN_gap_without_the_coupling_eV": 2.79, "r²SCAN_gap_with_the_coupling_eV": 2.79, "valence_top_at": "near k = (0.5, 0.47, −0.5)", "conduction_bottom_at": "zone-boundary point k = (0.5, 0, −0.5)", "valence_spin_splitting_meV": 0, "valence_spin_splitting_coefficient_α_eV_Å": 0, "conduction_spin_splitting_meV": 0, "conduction_spin_splitting_coefficient_α_eV_Å": 0}, "structure": {"cell": {"a": 6.295, "b": 3.408, "c": 6.534, "beta": 111.3}, "sites": [["Zn", "2e", 0.1566, 0.25, 0.2056], ["V", "2e", 0.3214, 0.25, 0.7804], ["O", "2e", 0.0958, 0.25, 0.8798], ["O", "2e", 0.1893, 0.25, 0.5165], ["O", "2e", 0.5835, 0.25, 0.147], ["F", "2e", 0.6437, 0.25, 0.7385]], "relaxed_in": "r²SCAN", "starting_structure": "a calculated one from the Open Quantum Materials Database"}, "ground_state": {"method": "r²SCAN", "program": "dft", "energy_above_hull_meV_per_atom": 15, "magnetic_order": "none"}, "notes_on_the_results": {"notes": ["Without the coupling, neither edge is a threefold level that lies clear of the other bands, so no split-off energy is given.", "The remaining notes are on the crystal's structure and ground state.", "The crystal's relaxation began in space group P-1 with 12 atoms in the primitive cell, and ended within 0.03 Å of the higher symmetry of space group P2_1/m."]}, "run_times": {"this_property": ["r²SCAN+SOC single point with band energies (12 atoms, 80 k-points, with a search for the band edges over many further k-points): 10 s on 16 vCPUs (AMD EPYC)."]}}